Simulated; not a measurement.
{"formula": "PdGeTeS2", "space_group": "C2/m", "property": "orbital make-up of the electronic states", "method": {"name": "r²SCAN+rVV10, with Löwdin's projections of the states", "program": "our DFT code", "known_error": "In our tests on 61 crystals, our DFT code and VASP agreed within 0.05 eV on a centre and 1 point on a share nine times in ten, but another choice of orbitals often changes a share by 10 to 60% of itself, and typically moves a centre by 0.1 eV, or by 0.3 for an early metal's d and 0.7 for a metal's p."}, "notes": ["Our DFT code projects the states on free atoms' orbitals, made orthogonal by Löwdin's method, and our own script averages over energy, so counts and shares are approximate.", "A shell's centre is the mean energy of the middle 80% of its filled states, over all its element's atoms, and its marks are the means around their 10% and 90% points. Its count includes its share of the bonds, so a formally empty shell has one too.", "Energies are from the valence-band top, and states are counted down to −12 eV, or −17 for Ge 4s, Ge 4p, Te 5s, Te 5p and S 3p. A shell may have gaps between its marks, so its centre is a mean and needn't be a level. Weight in a distant band can pull a mark far out, and the centre too.", "The shares of the highest filled and the lowest empty state are means over any states that are degenerate with them. Those within 0.3 eV can differ, since a flatter band nearby can outweigh that state.", "The rest of the states lies in shells that aren't named, such as most elements' outer s, or in no orbital, as between the atoms. Most metals' empty p shells aren't projected on, so their neighbours' counts and shares take in part of that weight.", "These states are calculated without spin–orbit coupling, which would split Te 5p.", "The remaining notes are on the crystal's structure and ground state.", "Without spin–orbit coupling, a narrow gap in r²SCAN+rVV10 of a compound of Sb, Te, Hg or Tl can be too wide as well as too narrow."], "structure": {"cell": {"a": 14.721, "b": 3.57, "c": 9.661, "beta": 107.32}, "sites": [["Pd", "4i", 0.1213, 0, 0.4937], ["Ge", "4i", 0.412, 0, 0.1873], ["Te", "4i", 0.4032, 0, 0.7055], ["S", "4i", 0.131, 0, 0.9622], ["S", "4i", 0.3252, 0, 0.3391]], "relaxed_in": "r²SCAN+rVV10", "starting_structure": "a calculated one from the Open Quantum Materials Database"}, "values": {"filled_shells": {"Pd 4d": {"electrons_per_atom": 9.1, "centre_eV": -2.4, "lower_mark_eV": -4.7, "upper_mark_eV": -0.9}, "Ge 4s": {"electrons_per_atom": 1.3, "centre_eV": -9.89, "lower_mark_eV": -14.5, "upper_mark_eV": -5.5}, "Ge 4p": {"electrons_per_atom": 2.2, "centre_eV": null, "lower_mark_eV": null, "upper_mark_eV": -2.2}, "Te 5s": {"electrons_per_atom": 1.8, "centre_eV": -11.07, "lower_mark_eV": -11.9, "upper_mark_eV": -5.3}, "Te 5p": {"electrons_per_atom": 4.0, "centre_eV": -2.72, "lower_mark_eV": -5.4, "upper_mark_eV": -0.6}, "S 3p": {"electrons_per_atom": 4.5, "centre_eV": -2.99, "lower_mark_eV": -6.1, "upper_mark_eV": -0.7}}, "shares_within_0.3_eV_of_the_valence_band_top_percent": {"S 3p": 47, "Te 5p": 29, "Pd 4d": 20, "Ge 4p": 1, "Te 5s": 1, "the rest": 3}, "shares_within_0.3_eV_of_the_conduction_band_bottom_percent": {"Te 5p": 27, "S 3p": 26, "Pd 4d": 20, "Ge 4s": 11, "Ge 4p": 4, "Te 5s": 1, "the rest": 11}, "shares_of_the_highest_filled_state_percent": {"S 3p": 53, "Pd 4d": 20, "Te 5p": 20, "Ge 4s": 1, "Ge 4p": 1, "Te 5s": 1, "the rest": 3}, "shares_of_the_lowest_empty_state_percent": {"S 3p": 35, "Ge 4s": 28, "Te 5p": 14, "Pd 4d": 2, "Ge 4p": 2, "the rest": 18}}, "ground_state": {"method": "r²SCAN+rVV10", "program": "our DFT code", "energy_above_hull_meV_per_atom": 79, "magnetic_order": "none"}, "notes_on_the_results": {"notes": ["Part of Ge 4p lies far down, among the s bands, which pull its lower mark down to −13.2 eV, and can pull its centre too, which comes out at −5.96 eV, so neither is given as a value."]}, "run_times": {"this_property": ["Our DFT code, r²SCAN+rVV10 single point with density of states (10 atoms, 147 k-points, 1,536-point k-mesh for the density of states): 33 s on 16 vCPUs (AMD EPYC)."]}}